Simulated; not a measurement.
{"formula": "C22H14Br2F4N6O2Zn", "space_group": "C2", "property": "orbital make-up of the electronic states", "method": {"name": "r²SCAN+rVV10, with Löwdin's projections of the states", "program": "our DFT code", "known_error": "In our tests on 61 crystals, our DFT code and VASP agreed within 0.05 eV on a centre and 1 point on a share nine times in ten, but another choice of orbitals often changes a share by 10 to 60% of itself, and typically moves a centre by 0.1 eV, or by 0.3 for an early metal's d and 0.7 for a metal's p."}, "notes": ["Our DFT code projects the states on free atoms' orbitals, made orthogonal by Löwdin's method, and our own script averages over energy, so counts and shares are approximate.", "A shell's centre is the mean energy of the middle 80% of its filled states, over all its element's atoms, and its marks are the means around their 10% and 90% points. Its count includes its share of the bonds, so a formally empty shell has one too.", "What a shell has below the lowest energy that is counted, as in the 2s bands of N, O and F, is left out, so its count can be short.", "In our tests against measurement (in arXiv:1505.05245 and arXiv:2007.11150), r²SCAN put the d states of Zn and Cd 1.6 to 3.2 eV too high.", "Energies are from the valence-band top, and states are counted down to −12 eV, or −17 for Zn 3d. A shell may have gaps between its marks, so its centre is a mean and needn't be a level. Weight in a distant band can pull a mark far out, and the centre too.", "The shares of the highest filled and the lowest empty state are means over any states that are degenerate with them. Those within 0.3 eV can differ, since a flatter band nearby can outweigh that state.", "The rest of the states lies in shells that aren't named, such as most elements' outer s, or in no orbital, as between the atoms. Most metals' empty p shells aren't projected on, so their neighbours' counts and shares take in part of that weight.", "These states are calculated without spin–orbit coupling, which would split Br 4p.", "The remaining notes are on the crystal's structure and ground state.", "In a crystal of molecules, the gap in r²SCAN+rVV10 was typically 35 to 45% narrower than by G₀W₀ in our tests."], "structure": {"cell": {"a": 13.254, "b": 5.301, "c": 16.362, "beta": 98.96}, "sites": [["Zn", "2a", 0, -0.0304, 0], ["C", "4c", 0.0836, 0.4853, 0.8238], ["C", "4c", 0.0904, 0.4874, 0.1999], ["C", "4c", 0.0934, 0.3012, 0.1407], ["C", "4c", 0.0823, 0.2936, 0.8818], ["C", "4c", 0.1092, 0.6379, 0.5995], ["C", "4c", 0.1549, 0.8329, 0.5626], ["C", "4c", 0.163, 0.4486, 0.6455], ["C", "4c", 0.1869, 0.6035, 0.2443], ["C", "4c", 0.1843, 0.1541, 0.3812], ["C", "4c", 0.2304, 0.9586, 0.3429], ["C", "4c", 0.2389, 0.3386, 0.4279], ["O", "4c", 0.2281, 0.0357, 0.7667], ["N", "4c", 0.0059, 0.2058, 0.1003], ["N", "4c", -0.002, 0.5808, 0.7834], ["N", "4c", 0.1653, 0.7919, 0.2956], ["H", "4c", 0.0891, 0.8156, 0.2957], ["H", "4c", 0.1086, 0.9751, 0.5271], ["H", "4c", 0.124, 0.2989, 0.6727], ["H", "4c", 0.155, 0.5645, 0.8114], ["H", "4c", 0.1645, 0.2316, 0.1244], ["H", "4c", 0.1521, 0.2124, 0.9143], ["H", "4c", 0.1986, 0.4854, 0.4556], ["Br", "4c", 0.156, 0.7592, 0.0164], ["F", "4c", 0.0063, 0.6312, 0.5899], ["F", "4c", 0.0809, 0.1579, 0.3705]], "relaxed_in": "r²SCAN+rVV10", "starting_structure": "a measured one from the Crystallography Open Database"}, "values": {"filled_shells": {"Zn 3d": {"electrons_per_atom": 10.0, "centre_eV": -5.34, "lower_mark_eV": -5.7, "upper_mark_eV": -3.9}, "C 2p": {"electrons_per_atom": 2.5, "centre_eV": -5.37, "lower_mark_eV": -9.7, "upper_mark_eV": -1.0}, "O 2p": {"electrons_per_atom": 4.6, "centre_eV": -3.12, "lower_mark_eV": -6.3, "upper_mark_eV": -0.7}, "N 2p": {"electrons_per_atom": 3.5, "centre_eV": -5.05, "lower_mark_eV": -9.8, "upper_mark_eV": -1.1}, "H 1s": {"electrons_per_atom": 0.6, "centre_eV": -6.32, "lower_mark_eV": -9.8, "upper_mark_eV": -3.7}, "Br 4p": {"electrons_per_atom": 5.7, "centre_eV": -0.99, "lower_mark_eV": -2.8, "upper_mark_eV": -0.2}, "F 2p": {"electrons_per_atom": 5.3, "centre_eV": -5.91, "lower_mark_eV": -9.1, "upper_mark_eV": -3.3}}, "shares_within_0.3_eV_of_the_valence_band_top_percent": {"C 2p": 46, "Br 4p": 29, "N 2p": 12, "F 2p": 6, "O 2p": 5, "Zn 3d": 1, "the rest": 1}, "shares_within_0.3_eV_of_the_conduction_band_bottom_percent": {"C 2p": 46, "N 2p": 43, "O 2p": 6, "Br 4p": 1, "the rest": 4}, "shares_of_the_highest_filled_state_percent": {"C 2p": 62, "N 2p": 18, "F 2p": 8, "Br 4p": 6, "O 2p": 5, "the rest": 1}, "shares_of_the_lowest_empty_state_percent": {"C 2p": 48, "N 2p": 41, "O 2p": 6, "Br 4p": 1, "the rest": 3}}, "ground_state": {"method": "r²SCAN+rVV10", "program": "our DFT code", "energy_above_hull_meV_per_atom": 294, "magnetic_order": "none"}, "notes_on_the_results": {"notes": ["The remaining notes are on the crystal's structure and ground state.", "Its volume ends 9% smaller than in the measured structure from which it began. The calculation leaves out thermal and zero-point expansion."]}, "run_times": {"this_property": ["Our DFT code, r²SCAN+rVV10 single point with density of states (51 atoms, 75 k-points, 484-point k-mesh for the density of states): 5.9 min on 16 vCPUs (Intel Xeon)."]}}